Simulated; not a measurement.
{"title": "The resistivity that dilute Ar adds to W", "method": "Plane-wave PAW DFT in our DFT code, at 570 eV with a Fermi–Dirac smearing of 0.1 eV. In a small cell of 64 sites, r²SCAN relaxed each defect from one or more shaken starts with no symmetry, and the lowest end was searched for lower electronic and magnetic states in each functional but LAK, which is run without spin, and only where r²SCAN finds no moment. A moment that gains under 0.01 eV is dropped. That form, and up to two within 0.2 eV of it, were then relaxed with their symmetry held in a large cell of 216 sites at the crystal's own lattice, which chose between them. The resistivity is that of a lone defect in the infinite metal, to all orders in the large cell's self-consistent potential (on 3×3×3 k-points), and is averaged over its equivalent sites and orientations. One at.% is one defect for each 100 of the crystal's atoms. PBEsol, RPBE and LAK take the same structure, scaled to their own volume of the crystal. It's the cold, dilute limit, with no phonons, clusters or Kondo effect, and with no spin–orbit coupling unless that is named.", "our tests": "In our r²SCAN tests on about ten symmetric defects in six good metals, a denser mesh or a smearing of 0.04 eV changed the resistivity by at most 2%, and a cell of half the size by at most 4% (or 5% for one very weak scatterer). On 28 impurities' places, about twice as many fresh starts of the same kinds found nothing lower by more than about 0.01 eV, but other kinds of start often did. The functionals' spread is no bound on the error. Where H, B, C, N, O, F, P, S, Cl or Ar stands for a host atom, it was also searched from farther off that site. That found a lower form or pair at about one site in five, as their records say. Other guests had that search only in a few roomy hosts. About 600 of the searched sites also had a wider search in VASP, which led to a still lower form or pair at about 4% of them, so some of the rest probably have one too.", "lab check": "This method passed its lab check on elemental metals. The main method differed from the measured residual resistivities of 67 solutes and vacancies, in 12 elemental metals, by 30% on average, where our limit for passing is 35%. The 6 vacancies were off by a factor of 1.6 on average (5 too high), and the 12 solutes in cobalt by a factor of 1.6 on average (11 too low). The worst was a magnetic solute, too low by a factor of 4.9 in r²SCAN, but within a quarter in three other functionals. The main method differed from 6 less certain values, among them Ru's only two, by a factor of 2.3 on average. We found no measurement for Rh, Ir or a compound.", "host": {"formula": "W", "structure": "bcc", "space group": "Im-3m (229)", "a, b and c in r²SCAN, Å": [3.169, 3.169, 3.169]}, "defects": [{"defect": "Ar on the W site", "the added resistivity in the dilute limit, in µΩ·cm per at.%, as a mean over directions": {"r²SCAN": 12.2, "PBEsol": 9.86, "RPBE": 11.2, "LAK": 16.6}, "the methods' range, as % of their mean": 54, "that resistivity from the small cell, in r²SCAN": {"relaxed": 12.5, "with the host's atoms left on their sites": 12.2, "relaxed, with spin–orbit coupling": 19.4}, "the relaxed defect, in r²SCAN": {"nearest atoms' distances from it, Å (and those of their sites in the perfect crystal)": ["8 W at 2.78 (2.74)", "6 W at 3.22 (3.17)"], "largest move of a host atom, Å": 0.05, "swelling of the crystal at a fixed number of sites, Å³, from the stress": 2.6, "Bader charge, e": -0.29}, "search": {"starts": 2, "of which ended in this form": 2}, "doubts": ["Some of these results are doubtful; see the notes after them."], "notes_on_the_results": {"doubts": ["Its r²SCAN energy of formation is about 0.3 eV lower than in the small cell, and so may not have converged.", "Spin–orbit coupling, which these values lack, raises the small cell's by 55%."]}}], "series": ["The resistivity of Ar in place of an atom in conductors for wiring", "The resistivity of foreign atoms on the W site of W"], "structures, in r²SCAN": {"crystal": {"primitive vectors, Å": [[-1.5845, 1.5845, 1.5845], [1.5845, -1.5845, 1.5845], [1.5845, 1.5845, -1.5845]], "atoms, Å": ["W 0 0 0"], "supercell, in primitive vectors": [[6, 0, 0], [0, 6, 0], [0, 0, 6]]}, "Ar on the W site": {"place in the crystal, Å": [0.0, 0.0, 0.0], "nearest atoms, from there": ["Ar 0 0 0", "W 1.604 1.604 -1.604", "W -1.604 -1.604 1.604", "W 1.604 -1.604 1.604", "W -1.604 1.604 -1.604", "W -1.604 1.604 1.604", "W 1.604 1.604 1.604", "W 1.604 -1.604 -1.604", "W -1.604 -1.604 -1.604", "W 3.215 0 0", "W -3.215 0 0", "W 0 3.215 0", "W 0 0 3.215", "W 0 -3.215 0", "W 0 0 -3.215", "W 0 -3.17 3.17", "W 0 3.17 -3.17", "W -3.17 0 3.17", "W 3.17 3.17 0", "W 3.17 0 3.17", "W -3.17 3.17 0", "W 0 3.17 3.17", "W 0 -3.17 -3.17", "W 3.17 0 -3.17", "W 3.17 -3.17 0", "W -3.17 0 -3.17", "W -3.17 -3.17 0"]}}, "run_times": ["r²SCAN relaxation of the perfect crystal in our DFT code (1 atoms): 5 s on 8 vCPUs (AMD EPYC).", "r²SCAN relaxations from several starts, without symmetry, in our DFT code (64 atoms): 1,144 s on 16 vCPUs (AMD EPYC).", "r²SCAN search for lower electronic states in our DFT code (64 atoms): 1,051 s on 16 vCPUs (Intel Xeon).", "PBEsol stresses of the perfect crystal, for its volume, in our DFT code (1 atoms): 7 s on 8 vCPUs (AMD EPYC).", "PBEsol search for lower electronic states in our DFT code (64 atoms): 2,353 s on 16 vCPUs (Intel Xeon).", "RPBE stresses of the perfect crystal, for its volume, in our DFT code (1 atoms): 7 s on 8 vCPUs (AMD EPYC).", "RPBE search for lower electronic states in our DFT code (64 atoms): 2,624 s on 16 vCPUs (Intel Xeon).", "r²SCAN relaxation in our DFT code, in which at least one calculation stopped for want of memory: 413 s on 16 vCPUs (AMD EPYC).", "r²SCAN relaxation in our DFT code (216 atoms): 25 s on one H100.", "r²SCAN residual resistivity in our DFT code, 3 runs (64 to 216 atoms): 249 to 278 s each on 16 vCPUs (AMD EPYC, Intel Xeon).", "PBEsol residual resistivity in our DFT code (216 atoms): 213 s on 16 vCPUs (AMD EPYC).", "RPBE residual resistivity in our DFT code (216 atoms): 2,321 s on 16 vCPUs (Intel Xeon).", "LAK stresses of the perfect crystal, for its volume, in our DFT code (1 atoms): 7 s on 8 vCPUs (AMD EPYC).", "LAK residual resistivity in our DFT code (216 atoms): 306 s on 16 vCPUs (AMD EPYC).", "r²SCAN+SOC residual resistivity in our DFT code (64 atoms): 499 s on 16 vCPUs (AMD EPYC).", "r²SCAN single point on the perfect supercell in our DFT code, 2 runs (64 to 216 atoms): 17 to 71 s each on 16 vCPUs (AMD EPYC).", "PBEsol single point on the perfect supercell in our DFT code (216 atoms): 71 s on 16 vCPUs (AMD EPYC).", "RPBE single point on the perfect supercell in our DFT code (216 atoms): 62 s on 16 vCPUs (AMD EPYC).", "r²SCAN stresses of the perfect crystal, for its volume, in our DFT code (1 atoms): 6 s on 8 vCPUs (AMD EPYC)."]}